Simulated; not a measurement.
{"formula": "C2H3ClCuN", "space_group": "Pnma", "property": "surface energy and band edges", "of": {"face": "(0 0 1)", "termination": "CuH, with N at 0.35 Å beneath it as cut"}, "method": {"name": "r²SCAN+rVV10 on a slab, with HSE06 for the band edges that are marked so", "program": "dft", "known_error": "In our tests on ten faces, ionisation energies were on average 0.4 eV off in HSE06 and 0.8 in r²SCAN, and up to 1.1 and 1.7 too low (MgO), and seven faces' affinities 0.3 and 0.4 eV off on average, and up to 0.9 and 1.2; the surface energy is untested."}, "notes": ["The band edges are the crystal's own, and leave out the face's states in the gap.", "Layers, chains or molecules can stay where the learned potential left them, with forces under the limit, so the outer atoms' moves are unsure.", "The cut breaks 6.2 Cu–Cl (2.39 Å) bonds per nm², for the two new faces together.", "The slab is bare and stoichiometric. A learned potential (PET-OMat) chose its cut and starting positions, from which r²SCAN+rVV10 relaxed it, with its middle held. A reconstruction may have been missed.", "The remaining notes are on the crystal's structure and ground state.", "r²SCAN binds monovalent Cu in halides too weakly against divalent Cu and the metal, by 0.3 to 0.5 eV for each Cu atom in our tests against measurement. So it makes the real CuCl, CuBr and CuI unstable, and halides with less Cu too stable.", "r²SCAN+rVV10 puts Cu's and Ag's filled d levels too high, so such a compound's gap is typically 0.6 to 1.1 eV too narrow, and can close."], "structure": {"cell": {"a": 8.479, "b": 3.805, "c": 11.948}, "sites": [["Cu", "4c", 0.1189, 0.25, 0.0618], ["C", "4c", 0.1307, 0.25, 0.3564], ["C", "4c", 0.4653, 0.25, 0.1171], ["N", "4c", 0.3329, 0.25, 0.094], ["H", "4c", 0.2009, 0.25, 0.4331], ["H", "8d", 0.1606, 0.0195, 0.3067], ["Cl", "4c", 0.0231, 0.25, 0.874]], "relaxed_in": "r²SCAN+rVV10", "starting_structure": "a measured one from the Crystallography Open Database", "slab": {"atoms": 64, "thickness_A": 23.9, "surface_cell": {"a": 3.81, "b": 8.48, "gamma": 90.0}}}, "values": {"surface_energy_J_per_m2": 0.23, "ionisation_energy_eV": 4.99, "electron_affinity_eV": 2.04, "ionisation_energy_hse06_eV": 5.88, "electron_affinity_hse06_eV": 1.61, "gap_at_face_eV": 2.7, "filled_surface_states_above_valence_top_eV": 0.25, "tensile_surface_stress_averaged_over_directions_N_per_m": 0.0, "outer_atoms_move_out_from_slab_middle_A": {"H": 0.12, "Cu": -0.39}}, "ground_state": {"method": "r²SCAN+rVV10", "program": "dft", "energy_above_hull_meV_per_atom": 254, "magnetic_order": "none"}, "notes_on_the_results": {"notes": ["Another cut of this face gives 0.16 J/m².", "The remaining notes are on the crystal's structure and ground state.", "Its volume ends 8% smaller than in the measured structure from which it began. The calculation leaves out thermal and zero-point expansion."]}, "run_times": {"this_property": ["The learned potential PET-OMat, first guess at the structure, which DFT may not use (32 atoms): 11 s on 4 vCPUs (Intel Xeon).", "The learned potential PET-OMat, screening and relaxations of candidate slabs, 3 runs (at most 128 atoms): from 2.5 min (1 face) to 17 min (12 faces) on 16 vCPUs (Intel Xeon), summing to 26 min.", "r²SCAN+rVV10 relaxation in a fixed cell, 7 runs (cell with vacuum): from 15 s (32 atoms, 10 k-points, 6 steps) to 5.6 min (192 atoms, 4 k-points, 14 steps) on 16 vCPUs, summing to 11 min.", "r²SCAN+rVV10 single point, 8 runs: from 7 s (64 atoms, 18 k-points, cell with vacuum) to 2.2 min (192 atoms, 6 k-points, cell with vacuum) on 16 vCPUs, summing to 5.1 min.", "r²SCAN+rVV10 single point, 4 runs (32 atoms): from 19 s (8 k-points, cell with vacuum) to 33 s (42 k-points) on 4 vCPUs (Intel Xeon), summing to 1.8 min.", "r²SCAN+rVV10 single point with band energies, 3 runs (cell with vacuum): from 44 s (64 atoms, 18 k-points, bands at 26 k-points) to 3.2 min (192 atoms, 6 k-points, bands at 14 k-points) on 16 vCPUs (Intel Xeon), summing to 5.1 min.", "r²SCAN+rVV10 single point with band energies, 2 runs (32 atoms, bands at 1 k-point): 14 s (24 k-points) and 15 s (30 k-points) on 4 vCPUs (Intel Xeon).", "HSE06 single point with band energies (32 atoms, 30 k-points, bands at 3 k-points): 55 s on 16 vCPUs (Intel Xeon).", "HSE06 single point, 2 runs (32 atoms, 8 k-points, cell with vacuum): 47 to 64 s each on 16 vCPUs (Intel Xeon).", "Together these used 14 vCPU-hours.", "These runs were for 4 cuts of its faces together."]}}